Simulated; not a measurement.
{"what": "the O 1s XPS line, atom by atom", "series": ["the O 1s line in this stack, by the atom's bonds and depth, with typical atoms of the commonest and the most unlike bondings", "the O 1s line of O in each bonding at an interface, from that of the amorphous SiO₂ there, by the stack"], "stack": "SiO₂ on GaN(1-100)", "model": "The clean cell has 269 atoms and is 12.7 × 10.4 Å in the plane. It repeats 13 Å of GaN and 12 Å of amorphous SiO₂, with no vacuum. In the plane the GaN has r²SCAN's lattice constant (a = 3.184 Å). The film is one small, fully bonded network of about 2.2 g/cm³, which stands in for the glass. Each face has seven Ga–O and seven N–Si bonds to the film. The cell is one of 48 networks that were annealed by switching bonds under a model of springs, with four H atoms on chosen sorts of site. The learned potential PET-MAD relaxed the lowest, and r²SCAN chose among eight for a low energy, a clean gap, a small field in the channel and a usual density. The cell was aged until 47 anneals and pushes with PET-MAD proposed nothing that r²SCAN put 0.01 eV lower. r²SCAN then relaxed its atoms and its period. A real interface has many local structures, and this is only one.", "method": "XPS binding energies by ΔSCF in VASP 6.6.1, with plane waves to 420 eV and PAW potentials, in the screened hybrid HSE06, the meta-GGA r²SCAN and the GGA PBEsol, each self-consistent. A binding energy is the total energy with one core electron taken from one atom, less the ground state's, with the atoms held. The valence electrons relax about the hole. The hole is spherical and has no spin, and the other core electrons are frozen, so there are no multiplets, spin–orbit splittings, satellites or widths. The structures were relaxed beforehand in our DFT code's HSE06. The runs have the one k-point (¼, ¼, ¼). The electron leaves the cell, and the hole's periodic images are removed by this study's own solution of Komsa and Pasquarello's model, with the layers' calculated optical permittivities. That leaves a lone hole at its nearest interface, with the thick layer on each side going on for ever, and with any layer of under 8.5 Å between them as it is. No layer has free carriers. The PAW files are Ga_d, H, N, O and Si_GW. VASP's warning from BRMIX comes once, as a charged cell's run starts from neutral atoms' densities, and is harmless there. Where mixing didn't settle, a run went on by direct minimisation, and any error from FEXCP is that first try's.", "known_errors": "Against measurements, this study's HSE06 values (r²SCAN's at metals) were off on average by 0.32 eV (28.4%) in 55 shifts of atoms at interfaces or defects (with the right sign in 50 of the 51 of 0.3 eV or more), 0.33 eV (12.1%) in 16 shifts between layers (with the right sign in 16 of the 16 of 0.3 eV or more) and 0.42 eV (42% of a typical shift of 1 eV) in 38 lines counted from another element's or from a metal's Fermi level. Our marks are 25% with nine right signs in ten for each of the first two groups, and 0.5 eV for the third. By those, the first misses. Without GeO₂'s values, whose miss led us to change Ge's PAW file, the first group was 0.29 eV (26.6%) off, and the first misses. 49 more measured values have no calculated one. A measured peak's assignment to a bonding is itself often inferred, and some were measured on another shell, as Ga's and Ge's 3d. Of the shifts in the first two groups, O's 12 were 0.50 eV (32.1%) off. As a test of the frozen core, HSE06's shifts between gas molecules were set against all-electron ΔSCF in PySCF: O 1s was, on average over 15 shifts, 0.02 eV (1%) off. In r²SCAN, a cell of twice the area moved six shifts in three clean stacks by up to 0.04 eV (4% of a shift of 1 eV), and a 4 × 4 mesh of k-points by up to 0.01. A shift between two layers includes this model's interface dipole. Its error can only be judged from the band offsets, which have the functional's own error too.", "conventions": "A shift is positive where the binding energy is higher, and counts from a layer's mean line in the clean stack: O 1s from that of the amorphous SiO₂. A mean line is that of the layer's regular inner atoms, with their mean initial state and the mean screening of up to three of them. A shift's initial-state part is that of the core's Kohn–Sham level in the ground state, and its final-state part is the rest, which comes from how the hole is screened. Each binding energy is calculated as a difference from the same line in a gas, and put on an absolute scale by the measured O 1s at 539.9 eV in H₂O (as given in Huang, J. Chem. Theory Comput., 20, 7990, 2024). A shift uses no measured value. The valence edge of GaN is its bulk's, at the layer's middle in the clean stack, in each functional's own bands, and a crystal's includes spin–orbit coupling. Its distance from this cell's last filled level is our DFT code's, with r²SCAN's for PBEsol. A measurement from the Fermi level is higher by that level's height over the edge. An IAO charge is an atom's charge in our DFT code's intrinsic atomic orbitals, in HSE06, without the hole. Atoms keep their numbers in the clean stack. A depth counts from the plane that divides two layers, which an interface's own atoms can lie on either side of. Both interfaces are GaN(1-100) under SiO₂.", "mean_lines": [{"line": "O 1s", "layer": "amorphous SiO₂", "inner_atoms": 36, "of_which_a_hole_counts_in_the_mean": 3, "shift_eV": "the zero", "O 1s binding energy from the valence edge of GaN, eV": {"HSE06": 529.73, "r²SCAN": 530.36, "PBEsol": 530.69}, "standard_deviation_of_their_initial_state_shifts_in_PBEsol_eV": 0.16, "slope_of_the_layer's_initial_state_shifts_along_z_in_PBEsol_eV_per_nm": 0.37, "part of the line that is screening by the other layers, in the continuum model, eV": -0.13}], "atoms_with_a_hole": [{"atom": "O224", "place": "1.6 Å into the amorphous SiO₂ from interface 1", "bonds_angstrom": {"Si193": 1.611, "Si171": 1.613}, "bond_angles_degrees": [119], "iao_charge": -0.91, "O 1s shift, eV": {"HSE06": -0.08, "r²SCAN": -0.11, "PBEsol": -0.13}, "parts_of_PBEsol's_shift_eV": {"initial_state": 0.28, "final_state": -0.41}}, {"atom": "O253", "place": "5.6 Å into the amorphous SiO₂ from interface 1", "bonds_angstrom": {"Si181": 1.595, "Si165": 1.605}, "bond_angles_degrees": [148], "iao_charge": -0.92, "O 1s shift, eV": {"HSE06": 0.05, "r²SCAN": 0.06, "PBEsol": 0.05}, "parts_of_PBEsol's_shift_eV": {"initial_state": 0.07, "final_state": -0.02}}, {"atom": "O245", "place": "5.7 Å into the amorphous SiO₂ from interface 1", "bonds_angstrom": {"Si176": 1.603, "Si194": 1.612}, "bond_angles_degrees": [147], "iao_charge": -0.93, "O 1s shift, eV": {"HSE06": -0.15, "r²SCAN": -0.15, "PBEsol": -0.12}, "parts_of_PBEsol's_shift_eV": {"initial_state": -0.11, "final_state": -0.01}}, {"atom": "O218", "place": "5.9 Å into the amorphous SiO₂ from interface 2", "bonds_angstrom": {"Si188": 1.604, "Si173": 1.608}, "bond_angles_degrees": [140], "iao_charge": -0.93, "O 1s shift, eV": {"HSE06": 0.02, "r²SCAN": 0.01, "PBEsol": 0.02}, "parts_of_PBEsol's_shift_eV": {"initial_state": -0.01, "final_state": 0.03}}, {"atom": "O206", "place": "0.7 Å into the amorphous SiO₂ from interface 2", "bonds_angstrom": {"Si195": 1.593, "Ga5": 1.793}, "bond_angles_degrees": [121], "iao_charge": -0.86, "O 1s shift, eV": {"HSE06": -1.38, "r²SCAN": -1.39, "PBEsol": -1.38}, "parts_of_PBEsol's_shift_eV": {"initial_state": -0.38, "final_state": -1.0}}], "agreement_of_the_functionals_on_those_shifts": {"margin": 0.1, "all methods": {"on_each_atom's_sign": {"agree": 2, "disagree": 0, "too_close_to_tell": 3}, "on_each_pair's_order": {"agree": 7, "disagree": 0, "too_close_to_tell": 3}}, "r²SCAN against HSE06": {"on_each_atom's_sign": {"agree": 2, "disagree": 0, "too_close_to_tell": 3}, "on_each_pair's_order": {"agree": 7, "disagree": 0, "too_close_to_tell": 3}, "mean_difference": -0.008, "mean_absolute_difference_as_percent_of_the_mean_size": 3.6, "mean_absolute_difference_in_changes_between_atoms_as_percent_of_their_mean_size": 3.0}, "PBEsol against HSE06": {"on_each_atom's_sign": {"agree": 2, "disagree": 0, "too_close_to_tell": 3}, "on_each_pair's_order": {"agree": 7, "disagree": 0, "too_close_to_tell": 3}, "mean_difference": -0.004, "mean_absolute_difference_as_percent_of_the_mean_size": 4.8, "mean_absolute_difference_in_changes_between_atoms_as_percent_of_their_mean_size": 5.3}}, "PBEsol's initial-state shifts of all the O atoms, with no hole": [{"layer": "amorphous SiO₂", "bonded_to": "one Ga and one Si", "atoms": 14, "mean_eV": -0.31, "range_eV": [-0.71, -0.14]}, {"layer": "amorphous SiO₂", "bonded_to": "two Si", "atoms": 56, "mean_eV": 0.08, "range_eV": [-0.41, 0.54]}], "median minutes for one hole on 32 CPUs, with each functional starting from the last one's orbitals": {"PBEsol": 6.5, "r²SCAN": 7.9, "HSE06": 60.6}, "run_times": ["single points of the ground state in VASP, in PBEsol, then r²SCAN, then HSE06 (269 atoms): 4,756 s on 32 vCPUs (AMD EPYC).", "single points with a core hole in VASP, in PBEsol, then r²SCAN, then HSE06, 5 runs (269 atoms): 4,069 to 5,477 s each on 32 vCPUs (AMD EPYC, Intel Xeon)."]}